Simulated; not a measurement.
{"formula": "C16H17CuNO4S", "space_group": "P-1", "property": "band gap", "method": {"name": "HSE06, without phonons or spin–orbit coupling", "program": "dft", "known_error": "In our tests on nine magnetic oxides of copper, HSE06's gap was always wider than the measured one, by 1.4 eV on average."}, "notes": ["Excitations within a partly filled d shell can absorb light far below this gap.", "Coordinates of k are in the reciprocal axes of the conventional cell.", "The remaining notes are on the crystal's structure and ground state.", "r²SCAN binds monovalent Cu in oxides too weakly against divalent Cu and the metal, by about 0.1 eV for each Cu atom in our test against measurement. So it makes Cu₂O unstable against CuO and Cu, though the real one is stable.", "r²SCAN+rVV10 can choose the wrong magnetic order, or give one to a crystal that really has none."], "structure": {"cell": {"a": 7.66, "b": 7.861, "c": 13.623, "alpha": 102.06, "beta": 102.66, "gamma": 92.96}, "sites": [["N", "2i", 0.145, 0.224, 0.3246], ["H", "2i", 0.0115, 0.0603, 0.9035], ["H", "2i", 0.0033, 0.6525, 0.5779], ["H", "2i", 0.0772, 0.86, 0.4044], ["H", "2i", 0.1401, 0.2532, 0.0639], ["H", "2i", 0.1376, 0.4722, 0.2245], ["H", "2i", 0.2708, 0.2354, 0.7147], ["H", "2i", 0.2864, 0.9972, 0.4381], ["H", "2i", 0.1648, 0.4296, 0.7303], ["H", "2i", 0.2216, 0.7811, 0.2401], ["H", "2i", 0.2443, 0.3495, 0.9227], ["H", "2i", 0.1769, 0.9722, 0.5343], ["H", "2i", 0.3038, 0.0006, 0.8575], ["H", "2i", 0.2993, 0.7926, 0.6897], ["H", "2i", 0.3314, 0.6627, 0.9377], ["H", "2i", 0.3898, 0.4292, 0.8024], ["H", "2i", 0.4064, 0.0254, 0.2742], ["H", "2i", 0.398, 0.2116, 0.223], ["Cu", "2i", 0.3775, 0.3936, 0.4337], ["C", "2i", 0.0155, 0.9719, 0.8317], ["C", "2i", 0.0119, 0.7446, 0.6507], ["C", "2i", 0.1438, 0.111, 0.2355], ["C", "2i", 0.1763, 0.8228, 0.7134], ["C", "2i", 0.1777, 0.9382, 0.8059], ["C", "2i", 0.1822, 0.3901, 0.0717], ["C", "2i", 0.178, 0.5123, 0.1607], ["C", "2i", 0.2036, 0.9033, 0.4617], ["C", "2i", 0.227, 0.6885, 0.1701], ["C", "2i", 0.2393, 0.4444, 0.9921], ["C", "2i", 0.2941, 0.3776, 0.7288], ["C", "2i", 0.28, 0.7434, 0.089], ["C", "2i", 0.2882, 0.62, 1.0002], ["C", "2i", 0.3086, 0.7517, 0.4791], ["C", "2i", 0.3269, 0.0834, 0.2149], ["C", "2i", 0.3632, 0.4267, 0.6421], ["O", "2i", 0.2425, 0.6005, 0.4274], ["O", "2i", 0.2822, 0.3517, 0.5511], ["O", "2i", 0.4584, 0.7873, 0.5447], ["O", "2i", 0.4977, 0.5404, 0.6668], ["S", "2i", 0.3347, 0.9636, 0.0885]], "relaxed_in": "r²SCAN+rVV10", "starting_structure": "a measured one from the Crystallography Open Database"}, "values": {"band_gap_eV": 3.01, "gap_type": "indirect, but nearly direct", "valence_top_at": "zone-boundary point k = (0, 0, 0.5)", "conduction_bottom_at": "zone-boundary point k = (0.5, 0.5, −0.5)", "least_direct_gap_eV": 3.02, "least_direct_gap_at": "zone-boundary point k = (0, 0, 0.5)", "sizes_of_the_largest_moments_within_atomic_spheres_μB": {"Cu": 0.75}}, "ground_state": {"method": "r²SCAN+rVV10", "program": "dft", "energy_above_hull_meV_per_atom": 182, "band_gap_eV": 1.44, "magnetic_order": "antiferromagnetic"}, "notes_on_the_results": {"notes": ["The remaining notes are on the crystal's structure and ground state.", "Its volume ends 5% smaller than in the measured structure from which it began. The calculation leaves out thermal and zero-point expansion."]}, "run_times": {"this_property": ["HSE06 single point with band energies (80 atoms, 12 k-points, bands at 6 k-points, spin-polarised): 2.5 min on 32 vCPUs (Intel Xeon)."]}}